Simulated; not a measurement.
{"formula": "SrZr6O2F22", "space_group": "P6_3mc", "property": "refractive index and optical absorption", "method": {"name": "r²SCAN by independent particles, moved to HSE06's gap, without excitons, local fields, phonons or spin–orbit coupling", "program": "dft", "known_error": "In our tests on 54 crystals with direct gaps over 1.2 eV, it missed the refractive index measured below the gap by 3% on average, while Abbe numbers were about a quarter too high, and absorption near the edge was often only half the measured."}, "notes": ["The onsets share the error of HSE06's gap. In our tests on 19 crystals other than halides to which it gave over 6 eV, HSE06 missed the measured gap, mostly an edge of absorption, by 0.65 eV on average, and was usually too narrow.", "The remaining notes are on the crystal's structure and ground state.", "The gap of a halide in r²SCAN is typically 25 to 35% too narrow, by our tests."], "caution": "Some of these results are doubtful; see the notes after them.", "values": {"refractive_index_at_long_wavelengths": 1.67, "electronic_permittivity": 2.79, "refractive_index_at_589_nm": 1.68, "refractive_index_at_589_nm_by_polarisation": {"across c": 1.7, "along c": 1.65}, "birefringence_at_long_wavelengths": 0.045, "birefringence_at_589_nm": 0.049, "abbe_number": 64, "onset_of_direct_absorption_at_1_per_μm_eV": 6.78, "onset_above_band_gap_eV": 0.0, "onset_of_direct_absorption_at_10_per_μm_eV": 7.22, "direct_absorption_at_589_nm_per_μm": 0, "efficiency_of_an_ideal_solar_cell_0.5_μm_thick_by_direct_absorption_percent": 0.0}, "structure": {"cell": {"a": 7.51, "c": 15.03}, "sites": [["Sr", "2b", "1/3", "2/3", 0.0069], ["Zr", "6c", 0.1731, 0.8269, 0.3751], ["Zr", "6c", 0.1791, 0.8209, 0.652], ["O", "2b", "1/3", "2/3", 0.3535], ["O", "2b", "1/3", "2/3", 0.6772], ["F", "2a", 0, 0, 0.3074], ["F", "6c", 0.1135, 0.8865, 0.118], ["F", "6c", 0.1244, 0.8756, 0.9275], ["F", "6c", 0.1971, 0.8029, 0.5148], ["F", "6c", 0.4918, 0.5082, 0.1143], ["F", "6c", 0.493, 0.507, 0.9114], ["F", "12d", 0.0019, 0.331, 0.7635]], "relaxed_in": "r²SCAN", "starting_structure": "a guess, made by putting other elements into another crystal's structure, and relaxing or resizing it with learned potentials"}, "ground_state": {"method": "r²SCAN", "program": "dft", "energy_above_hull_meV_per_atom": 0, "magnetic_order": "none"}, "notes_on_the_results": {"notes": ["Every transition is moved up by 1.28 eV, which makes the least direct gap 6.78 eV, as in HSE06. That is also its band gap.", "The transition across r²SCAN's least direct gap, at H, is weak: its Kane energy 2|p|²/m is 0.13 eV, as a mean over polarisations (0.19 across c and 0.00 along c). Several states lie at each end, and the Kane energy is summed over those at one end. The first transition at that point whose mean Kane energy is 1 eV or more lies 0.45 eV higher.", "Some polarisation reaches 1 per μm at 6.78 eV, but from 6.92 to 7.09 eV none does, and only at 7.30 eV do they all. By axis, it is first reached at 6.78 eV across c and 7.30 eV along c. In between, the strongest absorption falls back to 0.00 per μm, at 7.01 eV.", "Up to 14 eV, the mean ε₂, smoothed by 0.1 eV, has peaks of 1.7 at 7.6 eV and 4.2 at 11.6 eV.", "A weaker band lies below the main absorption, and the onset at 1 per μm may be either's."]}, "run_times": {"this_property": ["HSE06 single point with band energies (62 atoms, 18 k-points, bands at 2 k-points): 78 s on 32 vCPUs (AMD EPYC).", "r²SCAN single point with independent-particle optics (62 atoms, 32 k-points, 484 bands, k·p interpolation between the k-points): 1.9 min on 16 vCPUs (AMD EPYC).", "r²SCAN single point with independent-particle optics (62 atoms, 32 k-points, 1 k-point for the optics, 178 empty bands): 54 s on 16 vCPUs (AMD EPYC).", "Together these used 87 vCPU-minutes."]}}